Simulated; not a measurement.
{"formula": "ZnPd(NH3)4(C2O4)2·4H2O", "space_group": "I222", "property": "relaxed structure and formation energy", "method": {"name": "r²SCAN+rVV10", "program": "dft", "known_error": "On molecular and organic crystals with hydrogen in our tests, none with a Hubbard U, it put 14 formation energies 0.1 eV per atom below their measured enthalpies, and made volumes 5% too small, on average. Its competing phases and elements may have used any of our builds. Put on one zero, their energies agreed within 0.13 meV per atom in nine of ten, but about one magnetic run in fifty ended in another state."}, "notes": ["A learned potential took the relaxation's first steps, and DFT finished it. No distortion of lower symmetry was looked for, except any that an order of spins or orbitals brings, so the crystal may be unstable against one.", "The hull is built from a list of measured and predicted phases of these elements, in the same method. Most of those were relaxed by a learned potential and then loosely by DFT, which in a few left the potential's cell as it was.", "In our tests the cohesive energies of 22 transition metals missed by 0.4 eV per atom on average, and a compound carries its elements' errors in proportion.", "The formation energy leaves out zero-point energy, which matters with so much hydrogen, and in our tests those of compounds rich in N–H bonds lay 0.06 to 0.19 eV per atom below their measured enthalpies.", "The cohesive energy is relative to free atoms, and not to free molecules.", "A label such as H1 counts that element's sites, in the structure's order.", "Our list of phases has no other structure of this formula, so none was compared.", "In a crystal of molecules, the gap in r²SCAN+rVV10 was typically 35 to 45% narrower than by G₀W₀ in our tests."], "values": {"formation_energy_eV_per_atom": -0.891, "energy_above_hull_meV_per_atom": 57, "cohesive_energy_eV_per_atom": 4.15, "band_gap_eV": 3.58, "gap_is_direct": false, "least_direct_gap_eV": 3.62, "density_g_per_cm3": 2.14, "volume_Å3_per_atom": 9.03, "magnetic_order": "none", "dimensions_of_bonding": 0, "is_polar": false, "nearest_neighbours_Å": {"H–O": 0.98, "N–H": 1.02, "C–O": 1.24, "Zn–O": 2.03, "N–Pd": 2.05}, "neighbours": {"N": "3 H at 1.02 Å and 1 Pd at 2.05 Å", "H1 and H4": "1 O at 0.98 Å, facing 1 O at 1.68 to 1.72 Å (O–H···O 174 to 178°)", "H2, H3 and H5": "1 N at 1.02 Å, facing 1 O at 2.03 to 2.04 Å (N–H···O 148 to 166°)", "Zn": "6 O (2 at 2.03 and 4 at 2.08 Å) [ZnO₆ octahedron, angles 81 to 99°]", "Pd": "4 N at 2.05 Å [PdN₄ square]", "C": "2 O at 1.24 and 1.27 Å (127° apart) and 1 C at 1.56 Å", "O1": "2 H at 0.98 Å (113° apart) and 1 Zn at 2.03 Å", "O2": "2 H at 0.98 Å (106° apart)", "O3": "1 C at 1.24 Å", "O4": "1 C at 1.27 Å and 1 Zn at 2.08 Å (C–O–Zn 113°)"}, "lowest_mixture_of_other_formulas": [{"formula": "(NH4)4(CO3)(HCO3)2·H2O", "space_group": "Fmm2", "share_of_atoms": 0.661, "formation_energy_eV_per_atom": -0.915, "structure_is_from": "the Materials Project"}, {"formula": "NH4HCO3", "space_group": "Pccn", "share_of_atoms": 0.238, "formation_energy_eV_per_atom": -0.965, "structure_is_from": "the Materials Project"}, {"formula": "ZnCO3", "space_group": "R-3c", "share_of_atoms": 0.059, "formation_energy_eV_per_atom": -1.623, "structure_is_from": "the Materials Project"}, {"formula": "Pd2Zn", "space_group": "Pnma", "share_of_atoms": 0.036, "formation_energy_eV_per_atom": -0.48, "structure_is_from": "the Materials Project"}, {"formula": "C", "share_of_atoms": 0.006}], "energy_above_that_mixture_meV_per_atom": 57}, "structure": {"cell": {"a": 7.094, "b": 7.118, "c": 15.013}, "sites": [["N", "8k", 0.0027, 0.2068, 0.5952], ["H", "8k", 0.0016, 0.3617, 0.9456], ["H", "8k", 0.0175, 0.1481, 0.6569], ["H", "8k", 0.1171, 0.2867, 0.4046], ["H", "8k", 0.1103, 0.5048, 0.8124], ["H", "8k", 0.1133, 0.2975, 0.5873], ["Zn", "2a", 0, 0, 0], ["Pd", "2c", 0, 0, 0.5], ["C", "8k", 0.1101, 0.0052, 0.8191], ["O", "4g", 0, 0.2852, 0], ["O", "4j", 0, 0.5, 0.148], ["O", "8k", 0.1877, 0.0145, 0.7453], ["O", "8k", 0.1909, 0.0037, 0.8945]], "relaxed_in": "r²SCAN+rVV10", "before_relaxation": {"source": "a calculated one from the Materials Project", "space_group": "I222", "cell": {"a": 7.296, "b": 7.618, "c": 15.096}, "sites": [["N", "8k", 0.0056, 0.1963, 0.5948], ["H", "8k", 0.0012, 0.356, 0.9461], ["H", "8k", 0.008, 0.141, 0.657], ["H", "8k", 0.1064, 0.2776, 0.4085], ["H", "8k", 0.1084, 0.4995, 0.8111], ["H", "8k", 0.1199, 0.2747, 0.5895], ["Zn", "2a", 0, 0, 0], ["Pd", "2c", 0, 0, 0.5], ["C", "8k", 0.1079, 0.001, 0.8181], ["O", "4g", 0, 0.2816, 0], ["O", "4j", 0, 0.5, 0.1488], ["O", "8k", 0.1849, 0.0006, 0.7439], ["O", "8k", 0.1874, 0.0026, 0.8938]]}}, "notes_on_the_results": {"notes": ["The strongest bonds, judged by their lengths, form separate ZnH₄C₄O₁₀, PdN₄H₁₂ and H₂O groups, and the shortest contact between those is H–O at 1.68 Å. Between atoms other than H it is O–O at 2.66 Å.", "The formation energy is relative to N₂ molecules, H₂ molecules, hcp Zn, fcc Pd (ferromagnetic in r²SCAN+rVV10, unlike the real metal; the moments lower that metal by about 10 meV per Pd atom), graphite and O₂ molecules.", "The relaxed crystal is itself among the listed phases, one from the Materials Project, and the Materials Project or the COD lists a sample in its space group.", "No moments survive from a start with parallel spins.", "The band gap is indirect, from the zone-boundary point k = (0.5, 0.5, 0.5) to Γ. The least direct gap lies at the zone-boundary point k = (0.5, 0.5, 0.5). Here k is in the reciprocal axes of the conventional cell."]}, "run_times": {"relaxation_and_ground_state": ["The learned potential PET-MAD, first guess at the structure, which DFT may not use (42 atoms): 20 s on 4 vCPUs (Intel Xeon).", "r²SCAN+rVV10 single point (42 atoms, 32 k-points, spin-polarised): 16 s on 16 vCPUs (Intel Xeon).", "r²SCAN+rVV10 relaxation, 2 runs (42 atoms): 24 s (120 k-points, 2 steps) and 45 s (32 k-points, 10 steps) on 16 vCPUs (Intel Xeon).", "r²SCAN+rVV10 single point with band energies, 2 runs (42 atoms, 32 k-points): 19 s (bands at 15 k-points) and 22 s (bands at 31 k-points) on 16 vCPUs (Intel Xeon).", "Together these used 35 vCPU-minutes."]}}